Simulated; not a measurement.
{"formula": "CsSnI3", "space_group": "Pm-3m", "property": "refractive index and optical absorption", "method": {"name": "r²SCAN+rVV10 by independent particles, moved to HSE06's gap, without excitons, local fields, phonons or spin–orbit coupling", "program": "dft", "known_error": "In our tests on 54 crystals with direct gaps over 1.2 eV, it missed the refractive index measured below the gap by 3% on average, while Abbe numbers were about a quarter too high, and absorption near the edge was often only half the measured."}, "notes": ["The onsets share the error of HSE06's gap. In our tests on 31 oxides and halides of Zn, Cd, Ga, In, Ge, Sn or Sb, HSE06's gap was nearly always narrower than the measured one, by 0.55 eV on average.", "If this is a halide perovskite, its gap with the coupling is far too narrow: in our tests by 0.5 eV with germanium, and in static cubic cells by 1.1 to 2.1 with tin and 1.5 with lead.", "The remaining notes are on the crystal's structure and ground state.", "A real form can lie above another if it is made at high pressure or temperature. DFT can also misrank two forms, as r²SCAN puts rutile above anatase, and hcp Co above bcc.", "The ground state's two gaps alone don't show whether spin–orbit coupling has inverted the bands.", "With spin–orbit coupling a gap in r²SCAN+rVV10 is usually too narrow, unless the bands are inverted, so it needn't be nearer the real one than the gap without."], "caution": "Some of these results are doubtful; see the notes after them.", "structure": {"cell": {"a": 6.154}, "sites": [["Cs", "1a", 0, 0, 0], ["Sn", "1b", 0.5, 0.5, 0.5], ["I", "3c", 0, 0.5, 0.5]], "relaxed_in": "r²SCAN+rVV10", "starting_structure": "a measured one from the Crystallography Open Database"}, "values": {"refractive_index_at_long_wavelengths": 2.93, "electronic_permittivity": 8.59, "refractive_index_at_589_nm": 2.77, "abbe_number": null, "onset_of_direct_absorption_at_1_per_μm_eV": 0.55, "onset_above_band_gap_eV": 0.06, "onset_of_direct_absorption_at_10_per_μm_eV": 1.54, "direct_absorption_at_589_nm_per_μm": 27, "efficiency_of_an_ideal_solar_cell_0.5_μm_thick_by_direct_absorption_percent": 13.8}, "ground_state": {"method": "r²SCAN+rVV10", "program": "dft", "energy_above_hull_meV_per_atom": 27, "magnetic_order": "none"}, "notes_on_the_results": {"notes": ["Every transition is moved up by 0.22 eV, which makes the least direct gap 0.49 eV, as in HSE06. That is also its band gap.", "The transition across r²SCAN+rVV10's least direct gap, at R, is allowed: its Kane energy 2|p|²/m is 11.27 eV, as a mean over polarisations. That is summed over the 3 transitions within about 0.03 eV of the lowest.", "Up to 7 eV, the mean ε₂, smoothed by 0.1 eV, has peaks of 7.4 at 2.0 eV, 7.3 at 3.0 eV, 4.3 at 4.0 eV and 5.8 at 6.8 eV.", "Light of 589 nm lies above the direct gap, so the index there is the real part of a complex one, which we haven't tested and which can change fast with the wavelength. The index doesn't rise from 656 nm to 486, where it is 3.17 and 2.52, so it has no Abbe number.", "Sunlight (AM1.5G) offers 66.8 mA/cm² above the band gap of 0.49 eV, of which a film 500 nm thick on a mirror, with no reflection at its front, absorbs 63.6. With only the radiative loss of a perfect absorber with that gap, a film's efficiency would be 13.8%.", "Where absorption is strong near so narrow a direct gap, a small error in that gap changes the index greatly, even at long wavelengths. So the index, the permittivity and any birefringence may be far off.", "Spin–orbit coupling, which is left out, narrows the least direct gap by 0.43 eV, and may move the onsets by as much. A solar cell's efficiency could be far from this one.", "Spin–orbit coupling may invert these bands, which would make this spectrum's edge false.", "The remaining notes are on the crystal's structure and ground state.", "The crystal lies 27 meV per atom above another structure of this formula, a measured one (COD 4117956) in space group Pnma.", "In r²SCAN+rVV10, a gap as narrow as this crystal's is often half the real one, or less."]}, "run_times": {"this_property": ["HSE06 single point with band energies, 2 runs (5 atoms, 54 k-points): 11 s (bands at 1 k-point) and 14 s (bands at 2 k-points) on 16 vCPUs (AMD EPYC).", "r²SCAN+rVV10 single point with independent-particle optics (5 atoms, 128 k-points, 76 bands, k·p interpolation between the k-points): 28 s on 4 vCPUs (AMD EPYC).", "r²SCAN+rVV10 single point with independent-particle optics (5 atoms, 128 k-points, 1 k-point for the optics, 8 empty bands): 13 s on 4 vCPUs (AMD EPYC).", "Together these used 9.4 vCPU-minutes."]}}